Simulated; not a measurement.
{"formula": "Rb2MnBr6", "space_group": "Fm-3m", "property": "magnetic ground state among collinear orders", "method": {"name": "r²SCAN+U+rVV10 (U = 1.7 eV on Mn)", "program": "dft", "known_error": "On oxides and halides with a U in our tests, it told rightly whether a magnet has a net moment or is an antiferromagnet in 158 of 184, missed measured ordered moments by 0.3 μB on average, and gave an order to 10 of 11 that really have none. Its competing phases and elements may have used any of our builds. Put on one zero, their energies agreed within 0.13 meV per atom in nine of ten, but about one magnetic run in fifty ended in another state."}, "notes": ["The moments are spins alone, and a site's is that within a sphere whose radius is about 0.4 of its atom's shortest bond.", "In our tests on five chlorides and bromides, the gap in r²SCAN with a U was up to 1.5 eV too narrow."], "caution": "Some of these results are doubtful; see the notes after them.", "structure": {"cell": {"a": 10.295}, "sites": [["Rb", "8c", 0.25, 0.25, 0.25], ["Mn", "4a", 0, 0, 0], ["Br", "24e", 0.2408, 0, 0]], "relaxed_in": "r²SCAN+U+rVV10 (U = 1.7 eV on Mn)", "starting_structure": "a calculated one from the Alexandria database"}, "values": {"magnetic_order": "antiferromagnetic", "kind_of_order_is_decided_in_this_method": true, "net_moment_μB_per_formula_unit": 0.0, "site_moments_μB": {"Mn": [3.56, -3.56], "Br": [0.08, -0.08]}, "list_of_orders": [{"order": "the ground state's order (spins opposed in half of the Mn–Mn pairs at 7.28 Å)", "energy_meV_per_magnetic_atom": -7.2}, {"order": "spins opposed in 2/3 of the Mn–Mn pairs at 7.28 Å", "energy_meV_per_magnetic_atom": -4.4}, {"order": "parallel spins", "energy_meV_per_magnetic_atom": 0}]}, "ground_state": {"method": "r²SCAN+U+rVV10", "program": "dft", "energy_above_hull_meV_per_atom": 25}, "notes_on_the_results": {"notes": ["By their coarse meshes of k-points, the list's energies can be several meV off.", "Spins are opposed in half of the Mn–Mn pairs at 7.28 Å and in all at 10.29 Å. The spins form alternating (111) layers, 5.9 Å apart. With its spins parallel, the net moment is 3.00 μB per formula unit, which counts the spin outside the spheres too.", "This is the lowest state found from three collinear starts. The list's distances and energies, per Mn, are from rougher runs with fewer k-points, on the structure relaxed from parallel spins. With the full k-points, and relaxed only where that promised a gain, this state lies 6.2 meV per Mn below parallel spins. Relaxing this order promised next to no gain, so its structure is the one to which the parallel start relaxed. In the list, the state at 0 is a metal.", "The electrons with a U may settle in several states, and this is the lowest that a search found in this cell."]}}